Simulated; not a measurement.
{"formula": "Na2Ca2IrO6", "space_group": "C2/m", "property": "refractive index and optical absorption", "method": {"name": "r²SCAN by independent particles, moved to HSE06's gap, without excitons, local fields, phonons or spin–orbit coupling", "program": "dft", "known_error": "We have no test on magnets, and in our tests on 54 other crystals with direct gaps over 1.2 eV, it missed the refractive index measured below the gap by 3% on average."}, "notes": ["Spin–orbit coupling, which is left out, may change the gap and this spectrum.", "The onsets share the error of HSE06's gap. In our one test on a magnet of a 4d or 5d metal HSE06's gap was about 2 eV wider than the measured one, and in 44 magnetic insulators of 3d metals it missed by 0.7 eV on average.", "The remaining notes are on the crystal's structure and ground state.", "With spin–orbit coupling a gap in r²SCAN is usually too narrow, so it needn't be nearer the real one than the gap without.", "The magnetic orders were compared without spin–orbit coupling, which is strong on Ir, and can change which is lowest.", "r²SCAN can choose the wrong magnetic order, or give one to a crystal that really has none."], "caution": "Some of these results are doubtful; see the notes after them.", "structure": {"cell": {"a": 5.774, "b": 9.678, "c": 5.774, "beta": 106.97}, "sites": [["Na", "4g", 0, 0.1561, 0], ["Ca", "4h", 0, 0.3377, 0.5], ["Ir", "2c", 0, 0, 0.5], ["O", "4i", 0.2162, 0, 0.2978], ["O", "8j", 0.1973, 0.1461, 0.6973]], "relaxed_in": "r²SCAN", "starting_structure": "a calculated one from the Alexandria database"}, "values": {"refractive_index_at_long_wavelengths": 2.08, "electronic_permittivity": 4.32, "refractive_index_at_589_nm": 2.31, "refractive_index_at_589_nm_by_polarisation": {"nearly perpendicular to the ab plane": 2.18, "at 3° from a": 2.3, "along b": 2.44}, "birefringence_at_long_wavelengths": 0.157, "birefringence_at_589_nm": 0.251, "abbe_number": null, "onset_of_direct_absorption_at_1_per_μm_eV": 2.41, "onset_above_band_gap_eV": 0.03, "onset_of_direct_absorption_at_10_per_μm_eV": 2.45, "direct_absorption_at_589_nm_per_μm": 0, "efficiency_of_an_ideal_solar_cell_0.5_μm_thick_by_direct_absorption_percent": 12.2}, "ground_state": {"method": "r²SCAN", "program": "dft", "energy_above_hull_meV_per_atom": 55, "magnetic_order": "antiferromagnetic"}, "notes_on_the_results": {"notes": ["Every transition is moved up by 1.23 eV, which makes the least direct gap 2.41 eV, as in HSE06. The band gap in HSE06 is 2.38 eV, and without phonons nothing is absorbed between the two.", "The transition across r²SCAN's least direct gap is weak: its Kane energy 2|p|²/m is 0.04 eV, as a mean over polarisations. No transition at that point up to 3.0 eV higher has a mean Kane energy of 1 eV. But absorption is strong just above that gap, so the transition across the least direct gap doesn't describe the edge.", "The polarisations' onsets lie close together: their spread, from where one reaches 1 per μm to where all do, is 0.03 eV.", "Up to 9 eV, the mean ε₂, smoothed by 0.1 eV, has peaks of 2.5 at 2.6 eV, 9.4 at 3.8 eV, 2.2 at 5.5 eV and 5.9 at 7.4 eV.", "The mean index rises by 0.1510 from 656 to 486 nm, for an Abbe number of 8.7, which doesn't count, since the crystal absorbs at or near those wavelengths.", "Sunlight (AM1.5G) offers 7.8 mA/cm² above the band gap of 2.38 eV, of which a film 500 nm thick on a mirror, with no reflection at its front, absorbs 6.4. With only the radiative loss of a perfect absorber with that gap, a film's efficiency would be 12.2%. That is as uncertain as the absorption near the edge.", "The shift exceeds the gap that it corrects, so the strength of the absorption near the edge is uncertain. Where that absorption is strong, the index is uncertain too, even at long wavelengths. In a magnet one shift for all transitions is crude, and those within an ion's own shell, which colour many such crystals, are missing. If p, d or f levels of Ir form a band edge, spin–orbit coupling mixes them, which can brighten a weak or forbidden transition, though not one that parity forbids.", "The remaining notes are on the crystal's structure and ground state.", "Without a U, the gap in r²SCAN of a compound with moments on an open d shell can be several times too narrow."]}, "run_times": {"this_property": ["HSE06 single point with band energies (22 atoms, 30 k-points, bands at 7 k-points, spin-polarised): 1.9 min on 16 vCPUs (Intel Xeon).", "r²SCAN single point with independent-particle optics (22 atoms, 147 k-points, 188 bands, k·p interpolation between the k-points, spin-polarised): 1.7 min on 16 vCPUs (Intel Xeon).", "r²SCAN single point with independent-particle optics (22 atoms, 147 k-points, 1 k-point for the optics, 59 empty bands, spin-polarised): 64 s on 16 vCPUs (Intel Xeon).", "Together these used 75 vCPU-minutes."]}}